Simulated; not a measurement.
{"formula": "Sr3SiO5", "space_group": "P4/ncc", "property": "surface energy and band edges", "of": {"face": "(1 0 1)", "termination": "half a plane of O, with O at 0.18 Å beneath it as cut"}, "method": {"name": "r²SCAN on a slab, with HSE06 for the band edges that are marked so", "program": "dft", "known_error": "In our tests on ten faces, ionisation energies were on average 0.4 eV off in HSE06 and 0.8 in r²SCAN, and up to 1.1 and 1.7 too low (MgO), and seven faces' affinities 0.3 and 0.4 eV off on average, and up to 0.9 and 1.2; the surface energy is untested."}, "notes": ["The band edges are the crystal's own, and leave out the face's states in the gap.", "The cut leaves half of one plane on each side, and a face that ends in a whole plane can have very different values.", "The slab is bare and stoichiometric. A learned potential (PET-OMat) chose its cut and starting positions, from which r²SCAN relaxed it, with its middle held. A reconstruction may have been missed.", "The remaining notes are on the crystal's structure and ground state.", "The gap in r²SCAN is typically 20 to 30% too narrow, by our tests."], "caution": "Some of these results are doubtful; see the notes after them.", "values": {"surface_energy_J_per_m2": 1.0, "ionisation_energy_eV": 5.06, "electron_affinity_eV": 0.41, "ionisation_energy_hse06_eV": 5.78, "electron_affinity_hse06_eV": 0.23, "gap_at_face_eV": 3.08, "filled_surface_states_above_valence_top_eV": 0.45, "empty_surface_states_below_conduction_bottom_eV": 1.12, "tensile_surface_stress_averaged_over_directions_N_per_m": 0.6, "outer_atoms_move_out_from_slab_middle_A": {"O": -0.57}}, "structure": {"origin_choice": 2, "cell": {"a": 6.956, "c": 10.788}, "sites": [["Sr", "4c", 0.25, 0.25, 0.0088], ["Sr", "8f", 0.0614, 0.9386, 0.25], ["Si", "4b", 0.75, 0.25, 0], ["O", "4c", 0.25, 0.25, 0.2798], ["O", "16g", 0.0911, 0.6521, 0.4079]], "relaxed_in": "r²SCAN", "starting_structure": "a measured one from the Crystallography Open Database", "slab": {"atoms": 108, "thickness_A": 17.5, "surface_cell": {"a": 6.96, "b": 12.84, "gamma": 90.0}}}, "ground_state": {"method": "r²SCAN", "program": "dft", "energy_above_hull_meV_per_atom": 6, "magnetic_order": "none"}, "notes_on_the_results": {"notes": ["Relaxing moves O atoms by up to 1.3 Å, so the values are of a face that has rearranged, and may no longer end as it was cut.", "The cut breaks 24.6 Sr–O (2.50 to 3.02 Å) bonds per nm², besides 4.5 Sr–O (3.20 Å) contacts, for the two new faces together.", "The remaining notes are on the crystal's structure and ground state.", "Learned potentials relaxed some other structures of this formula and put them higher, and DFT didn't calculate them, so one may still be lower."]}, "run_times": {"this_property": ["The learned potential PET-OMat, first guess at the structure, which DFT may not use (36 atoms): 7 s on 4 vCPUs (AMD EPYC).", "The learned potential PET-OMat, screening and relaxations of candidate slabs, 4 runs: from 78 s (at most 128 atoms, 1 face) to 11 min (at most 200 atoms, 6 faces) on 16 vCPUs (Intel Xeon), summing to 22 min.", "r²SCAN relaxation in a fixed cell, 6 runs (cell with vacuum): from 95 s (36 atoms, 9 k-points, 7 steps) to 9.4 min (108 atoms, 6 k-points, 8 steps) on 16 vCPUs (AMD EPYC), summing to 31 min.", "r²SCAN single point, 7 runs (cell with vacuum): from 23 s (72 atoms, 2 k-points) to 2.0 min (108 atoms, 6 k-points) on 16 vCPUs (AMD EPYC), summing to 5.7 min.", "r²SCAN single point, 5 runs (36 atoms): from 11 s (3×3×3 k-mesh) to 50 s (9 k-points, cell with vacuum) on 4 vCPUs (AMD EPYC), summing to 2.2 min.", "r²SCAN single point with band energies, 3 runs (cell with vacuum): from 2.5 min (72 atoms, 9 k-points, bands at 16 k-points) to 5.5 min (108 atoms, 6 k-points, bands at 17 k-points) on 16 vCPUs (AMD EPYC), summing to 11 min.", "r²SCAN single point with band energies (36 atoms, 18 k-points, bands at 1 k-point): 15 s on 4 vCPUs (AMD EPYC).", "HSE06 single point with band energies (36 atoms, 18 k-points, bands at 1 k-point): 72 s on 16 vCPUs (AMD EPYC).", "HSE06 single point, 3 runs (cell with vacuum): from 4.7 min (36 atoms, 4 k-points) to 26 min (72 atoms, 4 k-points) on 16 vCPUs (AMD EPYC), summing to 56 min.", "Together these used 34 vCPU-hours.", "These runs were for 3 cuts of its faces together."]}}